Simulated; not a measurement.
{"formula": "NaZn(OH)3", "space_group": "P4_2bc", "property": "spontaneous polarisation and its reversal", "method": {"name": "r²SCAN, by the Berry phase along a path from a relaxed non-polar structure, at 0 K", "program": "The DFT code, with our own scripts for that structure, the path, the branch and the barrier", "known_error": "In our only test against measurement of a route that moves protons, the tilting of thiourea's molecules, the polarisation was 1.9 times the measured one, and in ice a route that passes them between molecules gave one opposite to the molecules' own dipoles."}, "notes": ["The polarisation is the change from the reference, a non-polar structure halfway to the reversed crystal, on the one branch that the Berry phase follows over 8 points of a path from there to the crystal, which are interpolated and not relaxed. It is the charge that this route carries, and one that moves other atoms, or turns whole molecules, can give another size or the opposite sign.", "Protons move on this route. One that turns whole molecules or groups right over isn't tried, and may be far easier, with a polarisation of another size or the opposite sign.", "The reference was relaxed with its symmetry held, and is given with its own axes, origin and order of sites.", "The reference is the top of the path. Another route could be easier.", "The ideal field comes from the path's steepest slope of the energy against the polarisation, with the whole crystal turning over at once. Real crystals switch at far lower fields, by moving the walls between domains, if they don't break down first.", "References were sought only in the crystal's primitive cell. An antipolar order that needs a larger cell wasn't tried, and could lie far lower, even below the crystal.", "The remaining notes are on the crystal's structure and ground state.", "The gap in r²SCAN is typically 20 to 30% too narrow, by our tests."], "caution": "Some of these results are doubtful; see the notes after them.", "structure": {"cell": {"a": 10.769, "c": 5.237}, "sites": [["Na", "8c", 0.0921, 0.1196, 0], ["Zn", "8c", 0.0556, 0.3076, 0.4681], ["O", "8c", 0.0662, 0.3305, 0.0893], ["O", "8c", 0.0991, 0.1327, 0.5275], ["O", "8c", 0.1223, 0.6858, 0.5326], ["H", "8c", 0.0172, 0.642, 0.0399], ["H", "8c", 0.1364, 0.811, 0.0243], ["H", "8c", 0.1412, 0.6785, 0.7139]], "relaxed_in": "r²SCAN", "starting_structure": "a calculated one from the Materials Project"}, "values": {"spontaneous_polarisation_μC_per_cm2": 45.3, "switching_barrier_upper_bound_meV_per_atom": 53.2, "polar_well_depth_upper_bound_meV_per_atom": 53.2, "ideal_switching_field_upper_bound_MV_per_cm": 31.0, "its_components_along_the_axes_μC_per_cm2": {"c": -45.3}, "quanta_between_branches_μC_per_cm2": {"c": 13.8}, "shifts_along_the_polarisation_Å": {"Na": 0.26, "Zn": 0.43, "O1": -0.21, "O2": 0.12, "O3": 0.09, "H1": 0.05, "H2": 0.13, "H3": 0.45}, "reference_band_gap_eV": 3.59, "reference_energy_above_the_crystal_meV_per_atom": 53.2, "reference_structure": {"space_group": "P4_2/mbc", "cell": {"a": 11.044, "c": 4.573}, "sites": [["Na", "8h", 0.0954, 0.1167, 0], ["Zn", "8h", 0.1923, 0.4467, 0], ["O", "8h", 0.0635, 0.3255, 0], ["O", "8h", 0.1342, 0.9028, 0], ["O", "8h", 0.1817, 0.6229, 0], ["H", "8g", 0.1565, 0.6565, 0.25], ["H", "8h", 0.0178, 0.6392, 0], ["H", "8h", 0.1358, 0.8152, 0]]}}, "ground_state": {"method": "r²SCAN", "program": "dft", "energy_above_hull_meV_per_atom": 0, "magnetic_order": "none"}, "notes_on_the_results": {"notes": ["The shifts of the crystal's sites run from the reference to the crystal, and are measured from the mean of the O atoms. The largest shift in any direction is 0.53 Å, of H.", "The path has a gap at every point that was calculated.", "The search went on to far references, which take a large shear, or a shift of over 1.2 Å for some atom or 0.56 Å as a root mean square. Their paths' values are printed only for comparison, since a real crystal may well not switch by so long a route.", "A far one, in space group P4_2/nbc, lies 131 meV per atom above the crystal. Its unrelaxed path's barrier is 223 meV per atom, and it carries 37.6 μC/cm²."]}, "run_times": {"this_property": ["r²SCAN relaxation, 3 runs (64 atoms): from 12 s (16 k-points, 2 steps) to 54 s (24 k-points, 14 steps) on 16 vCPUs (Intel Xeon), summing to 1.9 min.", "r²SCAN single point, 2 runs (64 atoms, 72 k-points): 10 to 13 s each on 16 vCPUs.", "r²SCAN single point with band energies, 4 runs (64 atoms): from 16 s (16 k-points, bands at 37 k-points) to 33 s (24 k-points, bands at 36 k-points) on 16 vCPUs, summing to 81 s.", "r²SCAN single point with Berry-phase polarisation, 20 runs (64 atoms): from 8 s (45 k-points) to 37 s (54 k-points) on 16 vCPUs, summing to 7.1 min.", "Together these used 2.9 vCPU-hours."]}}